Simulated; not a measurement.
{"formula": "Ca4DyO(BO3)3", "space_group": "Cm", "property": "orbital make-up of the electronic states", "method": {"name": "r²SCAN, with Löwdin's projections of the states", "program": "our DFT code", "known_error": "In our tests on 61 crystals, our DFT code and VASP agreed within 0.05 eV on a centre and 1 point on a share nine times in ten, but another choice of orbitals often changes a share by 10 to 60% of itself, and typically moves a centre by 0.1 eV, or by 0.3 for an early metal's d and 0.7 for a metal's p."}, "notes": ["Our DFT code projects the states on free atoms' orbitals, made orthogonal by Löwdin's method, and our own script averages over energy, so counts and shares are approximate.", "A shell's centre is the mean energy of the middle 80% of its filled states, over all its element's atoms, and its marks are the means around their 10% and 90% points. Its count includes its share of the bonds, so a formally empty shell has one too.", "What a shell has below the lowest energy that is counted, as in the 2s bands of N, O and F, is left out, so its count can be short.", "Energies are from the valence-band top, and states are counted down to −12 eV. A shell may have gaps between its marks, so its centre is a mean and needn't be a level. Weight in a distant band can pull a mark far out, and the centre too.", "The shares of the highest filled and the lowest empty state are means over any states that are degenerate with them. Those within 0.3 eV can differ, since a flatter band nearby can outweigh that state.", "The empty d shell of Ca is projected on for the shares, and not for the counts.", "The d shells of Ca and Dy are wide enough to take in part of the neighbours' states, so their weight in the filled states can be too high.", "The remaining notes are on the crystal's structure and ground state.", "Dy is calculated as trivalent, with its 4f electrons held in the core, so their moment and levels are left out. Its PAW file is pslibrary's, regenerated with an added f projector that was set by agreement with VASP.", "The gap in r²SCAN is usually too narrow, but the 4f levels that are left out, above all Pr's and Tb's, can really lie inside a wide gap, and make the real one narrower still."], "caution": "Some of these results are doubtful; see the notes after them.", "structure": {"cell": {"a": 8.057, "b": 15.962, "c": 3.525, "beta": 101.24}, "sites": [["Ca", "4b", 0, 0.112, 0], ["Ca", "4b", 0.1206, 0.317, 0.3254], ["Dy", "2a", 0.3612, 0, 0.6748], ["B", "2a", 0.7315, 0, 0.372], ["B", "4b", 0.3085, 0.1937, 0.754], ["O", "2a", 0.1896, 0, 0.0958], ["O", "2a", 0.557, 0, 0.2755], ["O", "4b", 0.1498, 0.1727, 0.5572], ["O", "4b", 0.318, 0.4253, 0.4201], ["O", "4b", 0.3304, 0.2681, 0.9526], ["O", "4b", 0.4445, 0.1407, 0.7485]], "relaxed_in": "r²SCAN", "starting_structure": "a calculated one from the Open Quantum Materials Database"}, "values": {"filled_shells": {"Dy 5d": {"electrons_per_atom": 1.2, "centre_eV": -2.33, "lower_mark_eV": -4.9, "upper_mark_eV": -0.8}, "B 2p": {"electrons_per_atom": 1.1, "centre_eV": -4.13, "lower_mark_eV": -4.7, "upper_mark_eV": -3.3}, "O 2p": {"electrons_per_atom": 5.1, "centre_eV": -2.28, "lower_mark_eV": -5.0, "upper_mark_eV": -0.5}}, "shares_within_0.3_eV_of_the_valence_band_top_percent": {"O 2p": 95, "Ca 3d": 3, "the rest": 2}, "shares_within_0.3_eV_of_the_conduction_band_bottom_percent": {"Ca 3d": 29, "Dy 5d": 11, "O 2p": 5, "B 2p": 2, "the rest": 53}, "shares_of_the_highest_filled_state_percent": {"O 2p": 96, "Ca 3d": 3, "the rest": 1}, "shares_of_the_lowest_empty_state_percent": {"Ca 3d": 20, "Dy 5d": 3, "O 2p": 2, "B 2p": 1, "the rest": 74}}, "ground_state": {"method": "r²SCAN", "program": "our DFT code", "energy_above_hull_meV_per_atom": 3, "magnetic_order_without_4f_moments": "none"}, "notes_on_the_results": {"notes": ["The rest of the states lies in shells that aren't named, such as most elements' outer s, or in no orbital, as between the atoms. At the conduction-band bottom it is so large that the named shells are a poor description. Most metals' empty p shells aren't projected on, so their neighbours' counts and shares take in part of that weight."]}, "run_times": {"this_property": ["Our DFT code, r²SCAN single point with density of states, 2 runs (18 atoms, 112 k-points, 1,024-point k-mesh for the density of states): 43 to 60 s each on 16 vCPUs (AMD EPYC).", "Of these, the runs added for the analysis of the shells (methods run: r²SCAN) used 11 vCPU-minutes.", "Of these, the runs added for the analysis of the band edges (methods run: r²SCAN) used 16 vCPU-minutes.", "A calculation may also rest on runs that weren't added for it."]}}